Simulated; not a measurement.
{"formula": "BaLaAlO4", "space_group": "P2_12_12_1", "property": "relaxed structure and formation energy", "method": {"name": "r²SCAN", "program": "dft", "known_error": "On oxides and halides in our tests, it missed measured formation enthalpies by 0.07 eV per atom and volumes by 1% on average. Its competing phases and elements may have used any of our builds. Put on one zero, their energies agreed within 0.13 meV per atom in nine of ten, but about one magnetic run in fifty ended in another state."}, "notes": ["A learned potential took the relaxation's first steps, and DFT finished it. No distortion of lower symmetry was looked for, except any that an order of spins or orbitals brings, so the crystal may be unstable against one.", "The hull is built from a list of measured and predicted phases of these elements, in the same method. Most of those were relaxed by a learned potential and then loosely by DFT, which in a few left the potential's cell as it was.", "A label such as O1 counts that element's sites, in the structure's order.", "The formation energy is relative to bcc Ba, double hcp La, fcc Al and O₂ molecules.", "Our list of phases has no other structure of this formula, so none was compared.", "The gap in r²SCAN is typically 20 to 30% too narrow, by our tests."], "values": {"formation_energy_eV_per_atom": -3.412, "energy_above_hull_meV_per_atom": 0, "cohesive_energy_eV_per_atom": 6.4, "band_gap_eV": 5.04, "gap_is_direct": false, "least_direct_gap_eV": 5.05, "density_g_per_cm3": 5.83, "volume_Å3_per_atom": 14.95, "magnetic_order": "none", "dimensions_of_bonding": 3, "is_polar": false, "nearest_neighbours_Å": {"Al–O": 1.75, "La–O": 2.39, "Ba–O": 2.54}, "neighbours": {"Ba": "10 O (1 at 2.54 and 9 at 2.85 to 3.40 Å) and 4 Al at 3.21 to 3.46 Å [1 more O at 3.60 Å]", "La": "8 O at 2.39 to 2.71 Å", "Al": "4 O (1 at 1.75 and 3 at 1.77 Å) [AlO₄ tetrahedron, angles 102 to 122°]", "O1": "1 Al at 1.77 Å, 2 La at 2.56 and 2.70 Å and 3 Ba (1 at 2.85, 1 at 2.87 and 1 at 2.96 Å)", "O2": "1 Al at 1.75 Å, 1 Ba at 2.54 Å and 2 La at 2.57 and 2.58 Å", "O3": "1 Al at 1.77 Å, 2 La at 2.39 and 2.71 Å and 3 Ba (1 at 2.96, 1 at 3.05 and 1 at 3.06 Å)", "O4": "1 Al at 1.77 Å, 2 La at 2.52 and 2.56 Å and 3 Ba (1 at 2.86, 1 at 2.93 and 1 at 3.40 Å)"}, "shortest_distances_of_other_pairs_Å": {"La–Al": 3.21, "Ba–La": 3.69, "La–La": 3.79}, "lowest_mixture_of_other_formulas": [{"formula": "Ba6La2Al4O15", "space_group": "P2/c", "share_of_atoms": 0.643, "formation_energy_eV_per_atom": -3.268, "structure_is_by_analogy": true}, {"formula": "LaAlO3", "space_group": "R-3c", "share_of_atoms": 0.238, "formation_energy_eV_per_atom": -3.617, "structure_is_from": "the Materials Project"}, {"formula": "La2O3", "space_group": "P-3m1", "share_of_atoms": 0.119, "formation_energy_eV_per_atom": -3.683, "structure_is_from": "the Materials Project"}], "energy_above_that_mixture_meV_per_atom": -12}, "structure": {"cell": {"a": 5.831, "b": 7.279, "c": 9.86}, "sites": [["Ba", "4a", 0.0126, 0.0859, 0.419], ["La", "4a", 0.0157, 0.2472, 0.8028], ["Al", "4a", 0.0174, 0.5271, 0.4161], ["O", "4a", 0.0053, 0.4154, 0.5753], ["O", "4a", 0.1177, 0.7496, 0.4492], ["O", "4a", 0.2414, 0.4359, 0.3159], ["O", "4a", 0.2409, 0.9874, 0.1726]], "relaxed_in": "r²SCAN", "before_relaxation": {"source": "a calculated one from the Materials Project", "space_group": "P2_12_12_1", "cell": {"a": 5.881, "b": 7.342, "c": 9.928}, "sites": [["Ba", "4a", 0.0135, 0.0827, 0.4195], ["La", "4a", 0.0129, 0.2463, 0.8019], ["Al", "4a", 0.0188, 0.5265, 0.4162], ["O", "4a", 0.0059, 0.4127, 0.5753], ["O", "4a", 0.1284, 0.7458, 0.452], ["O", "4a", 0.24, 0.434, 0.3134], ["O", "4a", 0.2409, 0.9906, 0.1732]]}}, "notes_on_the_results": {"notes": ["Through its 10 O, Ba shares faces with 2 Ba, 5 La and 1 Al, edges with 2 Ba, 1 La and 3 Al, and corners with 6 Ba, 3 La and 1 Al. Through its 8 O, La shares faces with 5 Ba and 2 La, edges with 1 Ba and 2 Al, and corners with 3 Ba, 2 La and 4 Al. Through its 4 O, Al shares a face with 1 Ba, edges with 3 Ba and 2 La, and corners with 1 Ba and 4 La.", "The relaxed crystal is itself among the listed phases, one from the Materials Project, and the Materials Project or the COD lists a sample in its space group.", "No moments survive from a start with parallel spins.", "The band gap is indirect, from a point near k = (0.27, 0, 0.33) to Γ. The least direct gap lies at a point near k = (0.13, 0, 0). Here k is in the reciprocal axes of the conventional cell."]}, "run_times": {"relaxation_and_ground_state": ["The learned potential PET-MAD, first guess at the structure, which DFT may not use (28 atoms): 14 s on 4 vCPUs (AMD EPYC).", "r²SCAN single point (28 atoms, 24 k-points, spin-polarised): 30 s on 4 vCPUs (AMD EPYC).", "r²SCAN single point (28 atoms, 90 k-points): 15 s on 16 vCPUs (AMD EPYC).", "r²SCAN relaxation (28 atoms, 24 k-points, 5 steps): 15 s on 16 vCPUs (AMD EPYC).", "r²SCAN single point with band energies, 2 runs (28 atoms, 24 k-points): 16 s (bands at 26 k-points) and 19 s (bands at 58 k-points) on 16 vCPUs (AMD EPYC).", "r²SCAN single point with band energies (28 atoms, 24 k-points, bands at 7 k-points): 22 s on 4 vCPUs (AMD EPYC).", "Together these used 22 vCPU-minutes."]}}